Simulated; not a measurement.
{"formula": "Tl2NiPdCl6", "space_group": "Fm-3m", "property": "band gap", "method": {"name": "HSE06, without phonons or spin–orbit coupling", "program": "dft", "known_error": "In our tests on 44 magnetic insulators of 3d metals, HSE06 missed the measured gap, mostly an edge of absorption, by 0.7 eV on average, and was usually too wide."}, "notes": ["The least direct gap is taken within one spin.", "Spin–orbit coupling, which is left out, may narrow this gap.", "In our tests on 202 insulators with thallium, it took 0.15 eV off the gap in the median, and up to 1.0.", "HSE06 can hold up moments and open a false gap in a compound that is really a metal, as many with one d electron or a mixed valence are.", "The remaining notes are on the crystal's structure and ground state.", "r²SCAN+U can choose the wrong magnetic order, or give one to a crystal that really has none."], "structure": {"cell": {"a": 9.807}, "sites": [["Tl", "8c", 0.25, 0.25, 0.25], ["Ni", "4a", 0, 0, 0], ["Pd", "4b", 0.5, 0.5, 0.5], ["Cl", "24e", 0.2448, 0, 0]], "relaxed_in": "r²SCAN+U (U = 2.4 eV on Ni)", "starting_structure": "a calculated one from the Open Quantum Materials Database"}, "values": {"band_gap_eV": 1.62, "gap_type": "between opposite spins", "valence_top_at": "L", "conduction_bottom_at": "X", "least_direct_gap_eV": 1.95, "least_direct_gap_at": "X", "band_gap_with_spin_orbit_eV": null, "sizes_of_the_largest_moments_within_atomic_spheres_μB": {"Ni": 1.58, "Pd": 1.22}}, "ground_state": {"method": "r²SCAN+U", "program": "dft", "energy_above_hull_meV_per_atom": 59, "band_gap_eV": 0.6, "band_gap_with_spin_orbit_eV": 0.58, "magnetic_order": "ferrimagnetic"}, "notes_on_the_results": {"notes": ["The valence top is in the spin of the negative moments, and the conduction bottom in the other.", "HSE06 with spin–orbit coupling isn't set up here for magnets. The change that the coupling makes in r²SCAN+U would leave a gap of 1.61 eV, but what it does to this partly filled shell there needn't hold in HSE06."]}, "run_times": {"this_property": ["HSE06 single point with band energies (10 atoms, 3×3×3 k-mesh, bands at 3 k-points, spin-polarised): 18 s on 16 vCPUs (Intel Xeon)."]}}